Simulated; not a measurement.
{"formula": "Ba2BiInSe5", "space_group": "Cmc2_1", "property": "relaxed structure and ground state", "method": {"name": "revPBE+D3", "program": "dft", "in_general": "The crystal is relaxed with density functional theory in a plane-wave PAW code, using revPBE+D3, with spin. That is revPBE, a GGA functional, with the D3(BJ) correction for dispersion forces. DFT starts from a learned potential's guess (PET-MAD or PET-OMat) where that lies near the starting structure, and from the starting structure too where the guess goes far. A few collinear magnetic orders are tried wherever a moment survives, and the relaxation keeps the starting symmetry unless such an order lowers it. All this is at 0 K, for perfectly ordered crystals, without zero-point energy, spin–orbit coupling or a Hubbard U.", "caveats": ["Spin–orbit coupling, which is left out, may narrow or close this gap. In our tests on 266 insulators with bismuth, pooled over methods from PBE and r²SCAN to hybrids and G₀W₀, it took 0.45 eV off the gap in the median, and up to 1.7."]}, "structure": {"cell": {"a": 4.304, "b": 18.894, "c": 13.112}, "sites": [["Ba", "4a", 0, 0.1141, 0], ["Ba", "4a", 0, 0.1288, 0.3722], ["Bi", "4a", 0, 0.2156, 0.6642], ["In", "4a", 0, 0.4427, 0.2441], ["Se", "4a", 0, 0.0459, 0.6294], ["Se", "4a", 0, 0.2855, 0.0166], ["Se", "4a", 0, 0.3109, 0.3229], ["Se", "4a", 0, 0.3609, 0.6839], ["Se", "4a", 0, 0.4951, 0.9178]], "relaxed_in": "revPBE+D3", "starting_structure": "a measured one from the Crystallography Open Database", "before_relaxation": {"space_group": "Cmc2_1", "cell": {"a": 4.328, "b": 19.117, "c": 13.181}, "sites": [["Ba", "4a", 0, 0.1128, 0], ["Ba", "4a", 0, 0.1284, 0.3758], ["Bi", "4a", 0, 0.218, 0.6638], ["In", "4a", 0, 0.4408, 0.2426], ["Se", "4a", 0, 0.0444, 0.6325], ["Se", "4a", 0, 0.2837, 0.0185], ["Se", "4a", 0, 0.3123, 0.321], ["Se", "4a", 0, 0.3587, 0.6855], ["Se", "4a", 0, 0.4965, 0.9127]]}}, "values": {"volume_Å3_per_atom": 29.62, "density_g_per_cm3": 6.19, "formation_energy_eV_per_atom": -1.259, "band_gap_eV": 1.1, "least_direct_gap_eV": 1.28, "magnetic_order": "none"}, "measured": ["Measured at an unlisted temperature: a = 4.328 Å, b = 19.117 Å and c = 13.181 Å (Lin et al., Journal of Materials Chemistry, 2012; COD 7215114). The relaxed volume is 2.2% smaller. In the measured cell, the relaxed fractional coordinates put every atom within 0.08 Å of its measured place."], "notes_on_the_results": {"notes": ["Relaxed Ba₂BiInSe₅: space group Cmc2_1, 18 atoms in the primitive cell, 29.62 Å³ per atom, 6.19 g/cm³", "Neighbours: Ba1 and Ba2 have 8 Se at 3.24 to 3.72 Å. Bi has 6 Se at 2.76 to 3.24 Å [BiSe₆ octahedron, uneven bonds, angles 84 to 96°]. In has 4 Se (1 at 2.56, 2 at 2.63 and 1 at 2.70 Å) [InSe₄ tetrahedron, angles 95 to 118°]. Se1 has 2 In at 2.63 Å (110° apart), 1 Bi at 3.24 Å and 2 Ba at 3.47 and 3.72 Å. Se2 has 2 Bi at 2.89 Å (96° apart) and 3 Ba (1 at 3.25 and 2 at 3.29 Å). Se3 has 1 In at 2.70 Å, 2 Bi at 3.03 Å and 3 Ba (2 at 3.47 and 1 at 3.50 Å). Se4 has 1 Bi at 2.76 Å and 4 Ba (2 at 3.27 and 2 at 3.28 Å). Se5 has 1 In at 2.56 Å and 4 Ba (2 at 3.24 and 2 at 3.29 Å). The shortest Bi–In distance is 3.83 Å.", "Formation energy: −1.259 eV per atom, from bcc Ba (space group Im-3m), rhombohedral Bi (space group R-3m), fcc In (space group Fm-3m, not its usual form) and trigonal Se (space group P3_121).", "Magnetism: no moments survive from a start with parallel spins.", "Band gap (revPBE+D3): 1.10 eV, indirect, from a point near k = (0.26, 0.99, 0.01) to Γ. The least direct gap is 1.28 eV, at Γ. Spin–orbit coupling, which is left out, may narrow or close this gap. In our tests on 266 insulators with bismuth, pooled over methods from PBE and r²SCAN to hybrids and G₀W₀, it took 0.45 eV off the gap in the median, and up to 1.7. Here k is in the reciprocal axes of the conventional cell."]}, "run_times": {"this_calculation": ["revPBE+D3 single point, 2 runs (18 atoms): 59 s (20 k-points, spin-polarised) and 95 s (80 k-points) on 4 vCPUs (Intel Xeon).", "revPBE+D3 relaxation (18 atoms, 20 k-points, 7 steps): 96 s on 4 vCPUs (Intel Xeon).", "revPBE+D3 single point with band energies (18 atoms, 20 k-points, bands at 49 k-points): 16 s on 16 vCPUs (AMD EPYC).", "revPBE+D3 single point with band energies, 2 runs (18 atoms, 20 k-points): 31 s (bands at 17 k-points) and 82 s (bands at 21 k-points) on 4 vCPUs.", "s-dftd3, D3 dispersion energies at several volumes (18 atoms): 1 s on 4 vCPUs (AMD EPYC).", "Together these used 29 vCPU-minutes."]}}